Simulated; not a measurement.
{"formula": "ScWTcOs", "space_group": "F-43m", "property": "orbital make-up of the electronic states", "method": {"name": "r²SCAN, with Löwdin's projections of the states", "program": "our DFT code", "known_error": "In our tests on 61 crystals, our DFT code and VASP agreed within 0.05 eV on a centre and 1 point on a share nine times in ten, but another choice of orbitals often changes a share by 10 to 60% of itself, and typically moves a centre by 0.1 eV, or by 0.3 for an early metal's d and 0.7 for a metal's p."}, "notes": ["Our DFT code projects the states on free atoms' orbitals, made orthogonal by Löwdin's method, and our own script averages over energy, so counts and shares are approximate.", "A shell's centre is the mean energy of the middle 80% of its filled states, over all its element's atoms, and its marks are the means around their 10% and 90% points. Its count includes its share of the bonds, so a formally empty shell has one too.", "Energies are from the Fermi level, and states are counted down to −12 eV, or −17 for Sc 3d and W 5d. A shell may have gaps between its marks, so its centre is a mean and needn't be a level. Weight in a distant band can pull a mark far out, and the centre too.", "Densities of states are of both spins, and are converged to about 5%, except beside narrow peaks and in dips. Those at the Fermi level are averaged over about 0.1 eV, so beside a steep edge they take in its tail.", "The rest of the states lies in shells that aren't named, such as most elements' outer s, or in no orbital, as between the atoms. Most metals' empty p shells aren't projected on, so their neighbours' counts and shares take in part of that weight.", "The d shell of Sc is wide enough to take in part of the neighbours' states, so its weight in the filled states and at the Fermi level can be too high.", "These states are calculated without spin–orbit coupling, which would split Os 5d and W 5d."], "values": {"filled_shells": {"Sc 3d": {"electrons_per_atom": 2.0, "centre_eV": -2.9, "lower_mark_eV": -5.3, "upper_mark_eV": -1.1}, "W 5d": {"electrons_per_atom": 4.8, "centre_eV": -3.52, "lower_mark_eV": -5.1, "upper_mark_eV": -1.5}, "Tc 4d": {"electrons_per_atom": 6.2, "centre_eV": -2.68, "lower_mark_eV": -4.9, "upper_mark_eV": -1.1}, "Os 5d": {"electrons_per_atom": 7.0, "centre_eV": -3.34, "lower_mark_eV": -5.0, "upper_mark_eV": -1.4}}, "states_at_the_fermi_level_per_eV_per_atom": 0.18, "mean_states_per_eV_per_atom_in_ranges_from_the_fermi_level": {"−1.5 to 0 eV": 0.57, "−0.3 to 0 eV": 0.09, "0 to 0.3 eV": 0.26, "0 to 1.5 eV": 0.86}, "shares_at_the_fermi_level_percent": {"W 5d": 23, "Tc 4d": 22, "Os 5d": 16, "Sc 3d": 12, "the rest": 27}, "states_at_the_fermi_level_per_eV_per_atom_of_its_element": {"Sc 3d": 0.087, "W 5d": 0.17, "Tc 4d": 0.16, "Os 5d": 0.11}}, "structure": {"cell": {"a": 6.289}, "sites": [["Sc", "4a", 0, 0, 0], ["W", "4b", 0.5, 0.5, 0.5], ["Tc", "4c", 0.25, 0.25, 0.25], ["Os", "4d", 0.75, 0.75, 0.75]], "relaxed_in": "r²SCAN", "starting_structure": "a calculated one from the Open Quantum Materials Database"}, "ground_state": {"method": "r²SCAN", "program": "our DFT code", "energy_above_hull_meV_per_atom": 0, "magnetic_order": "none"}, "notes_on_the_results": {"notes": ["Within 1.5 eV of the Fermi level the density of states, per eV and atom and averaged over about 0.1 eV, is highest (2.19) at the upper end of that range. Within 1.5 eV of the Fermi level it is lowest (0.066) at −0.20 eV."]}, "run_times": {"this_property": ["Our DFT code, r²SCAN single point with density of states (4 atoms, 10×10×10 k-mesh, 18×18×18 k-mesh for the density of states): 12 s on 4 vCPUs (AMD EPYC)."]}}